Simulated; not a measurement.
{"formula": "Y7Rh3", "space_group": "P6_3mc", "property": "dilute substitutional solute", "of": {"solute": "Fe"}, "method": {"name": "r²SCAN supercell, relaxed in a fixed cell and corrected for its strain", "program": "dft", "known_error": "In pure non-magnetic metals, plain r²SCAN missed 22 measured heats of solution by 0.13 eV on average and up to 0.5, 32 changes of volume by 0.6 Å³ and up to 3.8, with transition metals' the worst, and 18 bindings with a vacancy by 0.07 eV and up to 0.2, and all three heats at saturation were 0.3 to 0.7 eV too high; no compound was checked; no magnet was checked in this functional."}, "notes": ["One atom of Fe took the place of one of Rh or Y in a ferromagnetic supercell of 60 atoms that repeats every 9.8 Å, and the atoms were relaxed in the fixed cell. Each of four unlike sites was calculated.", "An element's sites are numbered in the order in which the structure lists them.", "The remaining notes are on the crystal's structure and ground state.", "A real form can lie above another if it is made at high pressure or temperature. DFT can also misrank two forms, as r²SCAN puts rutile above anatase, and hcp Co above bcc."], "caution": "Some of these results are doubtful; see the notes after them.", "structure": {"cell": {"a": 9.823, "c": 6.229}, "sites": [["Y", "2b", "1/3", "2/3", 0], ["Y", "6c", 0.1246, 0.8754, 0.2037], ["Y", "6c", 0.4582, 0.5418, 0.5208], ["Rh", "6c", 0.1892, 0.8108, 0.7798]], "relaxed_in": "r²SCAN", "starting_structure": "a calculated one from the Materials Project"}, "values": {"replaces": "Rh", "heat_of_solution_from_its_element_eV": 0.9, "chemical_potential_of_the_replaced_atom_for_that_heat_from_its_element_eV": -1.79, "heat_of_solution_at_saturation_eV": 0.9, "change_of_volume_Å3_per_solute_atom": 0.2, "solute_moment_μB": -2.4}, "ground_state": {"method": "r²SCAN", "program": "dft", "energy_above_hull_meV_per_atom": 6, "magnetic_order": "ferromagnetic"}, "notes_on_the_results": {"notes": ["Its heat of solution on Rh is 0.90 eV, counted from ferromagnetic bcc Fe (space group Im-3m). That is for the growth of the host that favours the solute most, with a chemical potential, counted from the element at 0 K, of −1.79 eV for Rh, in equilibrium with solid Y₅Rh₂ (structure by analogy) and solid Y₅Rh₃ (structure by analogy). The heat would be 1.40 eV on Y3, 1.49 eV on Y1 and 2.08 eV on Y2, in the growth that favours each. None of the compounds of Fe that were calculated would form first in that growth, so the heat at saturation is the same. The higher the heat at saturation, the less dissolves. r²SCAN puts the magnetic metal Fe too low in energy beside many of its compounds, so a heat that is counted from it may be some tenths of an eV too high, above all where the solute loses its moment.", "With the Fe on Rh, relaxing moves the nearest atoms: 6 Y by 0.02 Å outwards on average. The Fe ends 0.09 Å off the site, and as nearest neighbours has 6 Y at 2.80 to 2.88 Å. By the cell's stress and the host's bulk modulus, each atom of Fe would hardly change the crystal's volume, by 0.2 Å³. The Fe has a moment of 2.36 μB, against the host's. It changes the crystal's net moment by −0.27 μB.", "On Y3 the Fe would change the volume by −16.2 Å³, has a moment of 3.16 μB along the host's, and has 2 Rh at 2.57 Å. On Y1 it would change the volume by −22.1 Å³, has a moment of 3.17 μB along the host's, and has 3 Rh at 2.66 Å. On Y2 it would change the volume by −16.1 Å³, has a moment of 3.30 μB along the host's, and has 3 Rh at 2.54 to 2.69 Å.", "No site between the atoms was calculated. Each cell was relaxed again after the Fe had been pushed 0.3 Å off its place, so that no symmetry could hold it. That gained no more than 0.02 eV. A lower form may still have been missed. Zero-point motion and the entropy of vibrations are left out.", "The real host may have no moments, and any that they induce on the solute would then be false too.", "The remaining notes are on the crystal's structure and ground state.", "The crystal lies 6 meV per atom above another structure of this formula, one built by analogy with a form of Pr₇Ru₃, in space group Pnma.", "DFT often gives a metal weak moments that the real one lacks, so this one's may not be real."]}, "run_times": {"this_property": ["Choice of a supercell: 3 s on 16 vCPUs (AMD EPYC).", "r²SCAN single point, 15 runs (spin-polarised): from 92 s (20 atoms, 324 k-points) to 20 min (60 atoms, 108 k-points) on 16 vCPUs (AMD EPYC), summing to 1.8 h.", "r²SCAN relaxation in a fixed cell, 12 runs (60 atoms, 18 k-points, spin-polarised): from 3.6 min (5 steps) to 16 min (7 steps) on 16 vCPUs (AMD EPYC), summing to 1.7 h.", "Together these used 55 vCPU-hours.", "Its runs, timed or not, include those on the perfect crystal, but not any shared ones behind its elements' energies and its competing phases."]}}